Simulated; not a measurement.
{"formula": "ZnAl2Se4", "space_group": "P-42m", "property": "spin–orbit splittings at the band edges", "method": {"name": "r²SCAN with spin–orbit coupling", "program": "dft", "known_error": "In our tests on 11 semiconductors with no atom heavier than tellurium, r²SCAN's split-off energies were typically 5% under the measured ones (in Carrier and Wei, arXiv:cond-mat/0403409), while its gaps are usually too narrow, and its spin splittings have had only one test against measurement (Sakano et al., arXiv:1205.3005)."}, "notes": ["The bands, and so the gap, were made self-consistent with spin–orbit coupling, with no atom moved.", "The remaining notes are on the crystal's structure and ground state.", "The gap in r²SCAN is typically 20 to 30% too narrow, by our tests."], "caution": "The crystal's structure or ground state is in some doubt; see the notes after the results.", "values": {"r²SCAN_gap_without_the_coupling_eV": 2.65, "r²SCAN_gap_with_the_coupling_eV": 2.57, "valence_top_at": "Γ", "conduction_bottom_at": "Γ", "valence_spin_splitting_meV": 0, "valence_spin_splitting_coefficient_α_eV_Å": "under 0.05", "conduction_spin_splitting_meV": 0, "conduction_spin_splitting_coefficient_α_eV_Å": "under 0.05"}, "measured": ["Measured on ZnAl2Se4 (I-4): band gap 3.52 eV (13 K, optical energy gap).", "Measured on ZnAl2Se4 (I-4): band gap 3.5 eV (single crystal, 298 K).", "Measured on ZnAl2Se4 (I-4): band gap 3.52 eV (at 13 K, by optical spectroscopy, on a single crystal)."], "structure": {"cell": {"a": 5.451, "c": 5.641}, "sites": [["Zn", "1a", 0, 0, 0], ["Al", "2f", 0.5, 0, 0.5], ["Se", "4n", 0.2644, 0.2644, 0.2441]], "relaxed_in": "r²SCAN", "starting_structure": "a calculated one from the Alexandria database"}, "ground_state": {"method": "r²SCAN", "program": "dft", "energy_above_hull_meV_per_atom": 10, "magnetic_order": "none"}, "notes_on_the_results": {"notes": ["Without the coupling, neither edge is a threefold level that lies clear of the other bands, so no split-off energy is given.", "Spins at the valence edge: the band's two branches lie within 1 meV of each other. Near Γ they have no splitting that is linear in k, or one with a coefficient under 0.05 eV Å. The fit gives about 0.020, which is too small to be resolved here.", "Spins at the conduction edge: the band's two branches lie within 1 meV of each other. Near Γ they have no splitting that is linear in k, or one with a coefficient under 0.05 eV Å. The fit gives about 0.023, which is too small to be resolved here.", "The remaining notes are on the crystal's structure and ground state.", "The crystal lies 10 meV per atom above another structure of this formula, a measured one (COD 1537366) in space group I-4."]}, "run_times": {"this_property": ["r²SCAN+SOC single point with band energies (7 atoms, 54 k-points, with a search for the band edges over many further k-points): 17 s on 16 vCPUs (AMD EPYC)."]}}